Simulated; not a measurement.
{"formula": "Ba3ZnPtO6", "space_group": "R-3c", "property": "point defect", "of": {"defect": "Zn on Ba's site"}, "method": {"name": "HSE06 supercell at one k-point, with the atoms held where r²SCAN left them after a search in PBEsol, and corrected for its size", "program": "VASP 6.6.1, with our DFT code for the band gap and the permittivities, and pydefect 0.10.1 for the correction", "known_error": "This sort of defect wasn't checked systematically, but donors' levels deeper than 0.1 eV were 0.3 eV from measured ones on average, and anion vacancies' 0.5 eV; it binds localised holes less deeply than our study in r²SCAN, by up to 2 eV in the widest gaps."}, "notes": ["Charges from +2 to −2 were calculated, in a supercell of 66 atoms whose images lie 10.1 Å apart. There, at one mean-value k-point, away from Γ, VASP relaxed 19 defect structures with PBEsol, and then, with r²SCAN, the best at each charge that the defect held. A relaxation stops, often at its first step in the second functional, once it is predicted to gain under 4 meV more in the first or 8 meV in the second, and that gain is counted. One that runs out of steps may have up to 50 meV left. The size correction (after Kumagai and Oba) uses a static permittivity of 15.1 to 15.2 by axis.", "An electron that might trap itself beside it wasn't sought. Only the nearest neighbours are listed, so longer bonds may be left out.", "In such a compound of Pt, HSE06's gap may be too wide as well as too narrow, and the levels' depths err with it.", "The remaining notes are on the crystal's structure and ground state.", "In our tests on compounds of Rh, Ir, Pd, Pt or Au with oxygen or a halogen, the gap in r²SCAN was typically 30 to 50% narrower than HSE06's, which may itself be too wide.", "With spin–orbit coupling a gap in r²SCAN is usually too narrow, so it needn't be nearer the real one than the gap without."], "caution": "Some of these results are doubtful; see the notes after them.", "structure": {"cell": {"a": 10.118, "c": 11.49}, "sites": [["Ba", "18e", 0.3621, 0, 0.25], ["Zn", "6a", 0, 0, 0.25], ["Pt", "6b", 0, 0, 0], ["O", "36f", 0.0161, 0.1619, 0.3856]], "relaxed_in": "r²SCAN", "starting_structure": "a guess, made by putting other elements into another crystal's structure, and relaxing or resizing it with learned potentials"}, "values": {"host_band_gap_eV": 4.31, "stable_charges": null, "transition_levels": [{"charges": "+1/0", "above_valence_band_eV": 0.34, "below_conduction_band_eV": 3.97}, {"charges": "0/-1", "above_valence_band_eV": null, "below_conduction_band_eV": null}, {"charges": "-1/-2", "above_valence_band_eV": null, "below_conduction_band_eV": null}]}, "ground_state": {"method": "r²SCAN", "program": "our DFT code", "energy_above_hull_meV_per_atom": 0, "magnetic_order": "none"}, "notes_on_the_results": {"notes": ["VASP then ran HSE06 on four of the defect's structures and on the perfect cell, with the atoms held. Those are the states that were stable in r²SCAN or might become so, and the hybrid hasn't tested any other charge. The valence-band top is the perfect cell's highest level, moved by r²SCAN's step from its k-point to the true top, and the gap of 4.3 eV is HSE06's by our DFT code. These values leave out spin–orbit coupling, which narrows the ground state's gap by 0.10 eV.", "The study in r²SCAN has these doubts. At a charge of −1, but for the move of the conduction-band bottom to HSE06's, electrons are bound hardly more deeply than in the perfect crystal, if at all, and may lie on the host. So that charge isn't counted. By this method a hole also traps itself in the perfect crystal, by 0.35 eV, so no more than the rest of its depth binds it to the defect. Whether a charge more negative than 0 is stable isn't known, since that turns on an energy that this method can't give. The hybrid ran only on its structures, so a level beside a charge of −1 isn't settled here either.", "As the Fermi level rises through the gap, the defect's charge seems to go from +1 to 0, then −1, then −2. (+1/0) lies 0.34 eV above the valence-band top and 3.97 eV below the conduction-band bottom. (0/−1) isn't settled, and came out 2.86 eV above the valence-band top and 1.45 eV below the conduction-band bottom. (−1/−2) isn't settled, and came out 3.28 eV above the valence-band top and 1.03 eV below the conduction-band bottom.", "Counting from the valence-band top, the study from r²SCAN's energies, in the same gap, has (+1/0) at 0.53 eV; (0/−1) at 2.88 eV; (−1/−2) at 3.17 eV. That study's energy at a charge of +1 isn't plain r²SCAN's, whose self-interaction tends to spread a carrier. The trapped hole's energy is taken from its orbital, as calculated in the same structure without that carrier. Not all of that study's levels are settled.", "At a charge of 0, it has 4 O at 1.91 to 2.65 Å, where Ba had 8 O at 2.62 to 2.85 Å (of which 4 O are now 3.20 to 3.65 Å away), and lies 0.8 Å off the site, and one O atom has moved 0.8 Å towards the defect's site. At a charge of −1, with one unpaired electron and 57% of the atoms' spin on one Pt, it has 4 O at 1.97 to 2.62 Å, where Ba had 8 O at 2.62 to 2.85 Å (of which 4 O are now 3.16 to 3.56 Å away), and lies 0.8 Å off the site, and one O atom has moved 0.7 Å towards the defect's site. At a charge of +1, with one unpaired electron and 70% of the atoms' spin on one Pt and one O, it has 4 O at 1.93 to 2.76 Å, where Ba had 8 O at 2.62 to 2.85 Å (of which 4 O are now 3.07 to 3.55 Å away), and lies 0.7 Å off the site, and one O atom has moved 0.8 Å towards the defect's site. At a charge of −2, it has 4 O at 2.39 to 2.96 Å, where Ba had 8 O at 2.62 to 2.85 Å (of which 4 O are now 3.12 to 3.25 Å away), and lies 0.3 Å off the site.", "With self-interaction taken out, the study in r²SCAN traps a hole 0.53 eV from the valence-band top, at a charge of +1. Methods can differ by half an eV or more on such a carrier, even on one structure."]}, "run_times": {"this_property": ["Our DFT code, r²SCAN single point (22 atoms, 32 k-points): 15 s on 4 vCPUs (Intel Xeon).", "Our DFT code, HSE06 single point with band energies (22 atoms, 3×3×3 k-mesh, bands at 1 k-point): 57 s on 16 vCPUs (Intel Xeon).", "Our DFT code, r²SCAN single point with band energies (22 atoms, 54 k-points, bands at 4 k-points): 23 s on 4 vCPUs (Intel Xeon).", "Our DFT code, r²SCAN DFPT Γ-point phonons, permittivity and Born charges with their ground state (22 atoms, 32 k-points, further k-points of its own for the field's response): 36 s on 16 vCPUs (AMD EPYC).", "pydefect, finite-size charge corrections, 32 runs: 2 to 6 s each on 4 vCPUs, summing to 97 s.", "Its runs, timed or not, include those on the perfect crystal, and the semilocal search for the defect's structures."]}}